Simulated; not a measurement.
{"material": "A free film of polar orthorhombic (Pca2₁) ZrO2 with (101) faces, 8 layers of cations thick, at +1.5% biaxial strain, with 1 × (OH⁻ added on the polarisation's positive face and H⁺ added on its negative one) in the cell", "series": ["A free film of polar orthorhombic (Pca2₁) ZrO2 with (101) faces, 8 layers of cations thick, with 1 × (OH⁻ added on the polarisation's positive face and H⁺ added on its negative one) in the cell. What changes is the strain.", "A free film of polar orthorhombic (Pca2₁) ZrO2 with (101) faces, 8 layers of cations thick, at +1.5% biaxial strain. What changes is what cancels the polarisation's bound charge.", "A free film of a compound in the phase polar orthorhombic (Pca2₁) with (101) faces, 8 layers of cations thick, at +1.5% biaxial strain, with 1 × (OH⁻ added on the polarisation's positive face and H⁺ added on its negative one) in the cell. What changes is the compound."], "method": "Plane-wave PAW DFT in VASP 6.6.1, with static nuclei and a 600 eV cutoff, on a neutral periodic film of Zr16O33H2 with 14 Å of vacuum and a dipole correction. It was cut from the crystal's r²SCAN+rVV10 structure (indexed on a cell of 5.273, 5.062 and 5.085 Å at 90.0°, 90.0° and 90.0°), with a face of 5.138 × 7.435 Å at 90.0°. Energies are on a 2×1 k-mesh that is shifted off Γ. Levels are on a 2×2 one with Γ, which can miss a band's edge, and so are HSE06's energies, as differences from r²SCAN+rVV10's. One-shot HSE06 is HSE06's energy and levels on r²SCAN+rVV10's orbitals, without self-consistency. There is no vibrational energy, substrate or electrode. The learned potential PET-MAD, with an electrostatic term of ours, relaxed 792 arrangements of a face on 1 cut of the crystal, with the inside held, and then 44 whole films. It also relaxed 2 starts made from the forms that like films take at another thickness or strain, in a smaller cell or in a like compound. With steps from PET-MAD, r²SCAN+rVV10 relaxed 4 structures, and this is the lowest that keeps the phase. The others ended +0.05, +0.09 and +0.19 eV from it. No larger cell was searched, and no other phase unless this film or a like one fell into it. Every atom was free, with no symmetry. The other functionals' values are single points on that structure and on its crystal's. By our own marks, a film keeps its phase if at most a twentieth of its middle layers' bonds break, as few are new, and as vectors they lie within 0.35 Å of the crystal's on average. A bond that moves by over 1.2 Å counts as broken.", "known_errors": ["We have no measured energy for this sort of ending.", "The crystals' ionisation energies in HSE06, one-shot or self-consistent, against 9 from photoemission on oxides and GaN: 7% off on average (our mark is 10%), and 3 are too large in size; the changes between them are 71% off (mark 50%), and 24 of 27 go the right way. This missed our marks.", "A search with twice the effort, from another seed, found a lower form, by over 0.02 J/m², in 3 of 34 films with an ending or moved ions that keep their phase. The largest gain was 0.09 J/m², or 8% of their mean surface energy.", "The records give the forms so found, but a film with no such start may have missed as much.", "With hydrogen on the faces, the levels depend on which of several nearly tied arrangements is lowest. In 33 of our first 94 watered films with several forms, those within 0.1 eV of each other differed by over 0.5 eV in the vacuum's step, and by up to 1.9 eV, or 30% of an ionisation energy.", "In PBEsol, Quantum ESPRESSO's energies for each area differ from VASP's by 1.1% on average, in 82 of our bare films.", "On average over the 319 of our bare ZrO2 films that had both, one-shot HSE06 differs from self-consistent HSE06 by 0.2% in the energy for each area, +0.05 eV (+0.6%) in the ionisation energy and +0.12 eV (+2.4%) in the gap."], "doubts": ["Some of these results are doubtful; see the notes after them."], "thickness_at_the_crystal's_density_nm": 1.45, "r²SCAN+rVV10_phase": "Of the 81 bonds that its middle has as cut, it has broken 0, and it has made 1 new. As vectors they lie 0.10 Å from the crystal's. The coordination there is 6.7. So it keeps its phase.", "energies": {"about": "The film's energy over that of its crystal under the same strain and the gases, for the area of its two faces, so it's their mean. The cell takes up 1 H2O, as free molecules at 0 K.", "surface_energy_J_per_m2": {"r²SCAN+rVV10": 1.423, "r²SCAN": 1.217, "PBEsol": 1.129, "LDA": 1.277, "one-shot HSE06": 1.123, "HSE06": 1.121, "spread_as_percent_of_the_main_value": 21}, "the_compound's_usual_phase": "monoclinic (P2₁/c)", "the_film's_energy_over_that_phase's_crystal_and_the_gases_meV_per_cation": {"r²SCAN+rVV10": 475.7, "r²SCAN": 424.0, "PBEsol": 410.0, "LDA": 458.2, "one-shot HSE06": 416.3, "HSE06": 415.6}, "its_own_crystal's_part_of_that_meV_per_cation": {"r²SCAN+rVV10": 51.6, "r²SCAN": 61.4, "PBEsol": 73.5, "LDA": 77.5, "one-shot HSE06": 81.5, "HSE06": 81.5}, "energy_of_the_change_from_the_bare_film_eV": {"for": "each pair of charges", "r²SCAN+rVV10": -3.051, "r²SCAN": -2.941, "PBEsol": -2.686, "LDA": -2.962, "one-shot HSE06": -2.757, "HSE06": -2.759, "methods_agree_on_the_sign": "yes"}}, "r²SCAN+rVV10_stress": {"about": "The film's stress beyond its crystal's, as the mean of its two faces. It's positive where a face would shrink, and x is along the cell's first axis.", "surface_stress_N_per_m": {"xx": -2.08, "yy": 1.94, "xy": -0.49}, "the_crystal's_own_GPa": {"xx": 5.88, "yy": 4.41, "xy": 0.04}}, "r²SCAN+rVV10_polarisation": {"the_crystal's_bound_charge_by_formal_charges": "0.85 e on each face of the cell (36 μC/cm²), positive on the bottom", "opposite_charge_of_the_moved_ions_e": 1, "cations'_mean_shift_against_the_anions_along_x_y_and_the_normal_A": {"in_the_crystal": [0.0, -0.191, -0.193], "in_the_film's_middle": [0.0, -0.188, -0.211]}, "about_that_shift": "The film's is the crystal's, plus the mean change in each middle cation's offset from the centre of the 8 anions that are its nearest in the unstrained crystal.", "that_shift_in_the_middle_along_the_crystal's_as_percent_of_it": 104}, "levels_eV": {"the_top's_vacuum_over_the_bottom's": {"r²SCAN+rVV10": -1.44, "r²SCAN": -1.47, "PBEsol": -1.27, "LDA": -1.24, "HSE06": -1.67}, "about_the_edges": "Against the vacuum beside each face. The film's own edges are its last filled and first empty levels, wherever in the film they lie. The crystal's edges are those of the bulk, placed by the mean potential at the middle layers' cations, so they leave out surface states and confinement.", "the_film's_own_edges": {"r²SCAN+rVV10": {"top": {"ionisation_energy": 5.5, "electron_affinity": 2.02}, "bottom": {"ionisation_energy": 6.95, "electron_affinity": 3.46}, "gap": 3.49}, "one-shot HSE06": {"top": {"ionisation_energy": 6.25, "electron_affinity": 1.58}, "bottom": {"ionisation_energy": 7.7, "electron_affinity": 3.02}, "gap": 4.68}, "HSE06": {"top": {"ionisation_energy": 6.04, "electron_affinity": 1.61}, "bottom": {"ionisation_energy": 7.71, "electron_affinity": 3.28}, "gap": 4.43}}, "the_crystal's_edges": {"r²SCAN+rVV10": {"top": {"ionisation_energy": 5.98, "electron_affinity": 1.64}, "bottom": {"ionisation_energy": 7.42, "electron_affinity": 3.09}, "gap": 4.33}, "one-shot HSE06": {"top": {"ionisation_energy": 6.72, "electron_affinity": 1.18}, "bottom": {"ionisation_energy": 8.16, "electron_affinity": 2.62}, "gap": 5.54}, "HSE06": {"top": {"ionisation_energy": 6.59, "electron_affinity": 1.14}, "bottom": {"ionisation_energy": 8.25, "electron_affinity": 2.81}, "gap": 5.45}}, "change_in_the_crystal's_ionisation_energy_from_the_bare_film_as_the_faces'_mean": {"r²SCAN+rVV10": 0.08, "one-shot HSE06": 0.08, "HSE06": 0.12, "methods_agree_on_the_sign": "yes"}}, "r²SCAN+rVV10_structure": {"about": "Coordinations are Hoppe's effective ones, with their weighted bond lengths. An anion's charge is Bader's, with its hydrogens'. A face's anions are those down to 1.2 Å under its outer layer of cations.", "space_group_within_0.05_A": "P1", "its_cut_leaves_two_like_faces": false, "the_crystal": {"coordination": 6.7, "bond_A": 2.156, "bader_charge_e": 2.69, "anions": ["4 O on 3 cations at 2.12 Å, -1.33 e", "4 O on 4 cations at 2.21 Å, -1.35 e"]}, "layers_of_cations_from_the_top": {"coordination": [4.9, 6.4, 6.7, 6.7, 6.7, 6.8, 6.2, 5.6], "bond_A": [2.079, 2.15, 2.155, 2.157, 2.155, 2.156, 2.133, 2.101], "bader_charge_e": [2.61, 2.68, 2.68, 2.68, 2.68, 2.68, 2.65, 2.64]}, "spacings_between_them_A": [1.597, 1.912, 1.768, 1.839, 1.76, 1.972, 1.388], "their_changes_from_the_crystal's_percent": [-11.6, 5.8, -2.2, 1.8, -2.6, 9.1, -23.2], "each_face's_anions_and_any_foreign_ones_inside": {"top": ["1 O on 2 cations at 1.99 Å, -1.25 e", "3 O on 3 cations at 2.17 Å, -1.32 e", "1 OH on 2 cations at 2.26 Å, -0.72 e"], "bottom": ["1 O on 2 cations at 1.99 Å, -1.23 e", "3 O on 3 cations at 2.13 Å, -1.31 e", "1 OH on 1 cation at 1.95 Å, -0.63 e"]}, "cell_A": [[5.138, 0.0, 0.0], [0.0, 7.435, 0.0], [0.0, 0.0, 29.8]], "fractional_positions": {"H": "0.0804 0.9759 0.7657; 0.0518 0.1669 0.2343", "O": "0.8927 0.9772 0.7625; 0.5658 0.4757 0.7350; 0.0563 0.6049 0.7286; 0.4655 0.0041 0.7268; 0.0537 0.2307 0.6981; 0.4557 0.7344 0.6719; 0.9239 0.8565 0.6692; 0.5172 0.2577 0.6665; 0.9318 0.4954 0.6366; 0.5338 0.9927 0.6119; 0.0617 0.1138 0.6084; 0.4677 0.5160 0.6062; 0.0628 0.7550 0.5754; 0.4610 0.2518 0.5511; 0.9315 0.3726 0.5474; 0.5291 0.7748 0.5460; 0.9292 0.0146 0.5143; 0.5353 0.5104 0.4913; 0.0599 0.6286 0.4865; 0.4590 0.0324 0.4859; 0.0649 0.2743 0.4532; 0.4557 0.7729 0.4305; 0.9298 0.8868 0.4258; 0.5399 0.2852 0.4254; 0.9931 0.5316 0.3830; 0.4957 0.5410 0.3706; 0.5294 0.0286 0.3683; 0.0473 0.1334 0.3641; 0.0113 0.8026 0.3251; 0.4202 0.2916 0.3115; 0.4798 0.7813 0.3075; 0.9090 0.4164 0.3027; 0.1041 0.0638 0.2513", "Zr": "0.7091 0.2235 0.7267; 0.7372 0.7486 0.7241; 0.2510 0.4871 0.6781; 0.2644 0.0070 0.6656; 0.7257 0.7362 0.6112; 0.7342 0.2727 0.6041; 0.2638 0.9977 0.5515; 0.2606 0.5288 0.5452; 0.7275 0.2531 0.4900; 0.7334 0.7897 0.4833; 0.2776 0.5085 0.4325; 0.2570 0.0464 0.4227; 0.7156 0.7789 0.3672; 0.7271 0.3023 0.3557; 0.2180 0.5522 0.3199; 0.2619 0.0209 0.3097"}}, "notes_on_the_results": {"doubts": ["The bare film that its change counts from is only metastable, 0.24 J/m² over one that has left the phase, in r²SCAN+rVV10."]}, "run_times": ["a crystal's r²SCAN+rVV10 relaxation in VASP, with steps from PET-MAD, 3 runs (12 atoms): 274 to 1,361 s each on 16 vCPUs (AMD EPYC, Intel Xeon).", "a search of the faces with the learned potential PET-MAD, 5 runs (48 to 51 atoms): 317 to 555 s each on 16 vCPUs (AMD EPYC, Intel Xeon).", "a film's r²SCAN+rVV10 relaxation in VASP, with steps from PET-MAD, 12 runs (48 to 51 atoms): 405 to 1,530 s each on 16 vCPUs (AMD EPYC, Intel Xeon).", "relaxations with the learned potential PET-MAD, 5 runs (48 to 51 atoms): 33 to 111 s each on 8 vCPUs (AMD EPYC, Intel Xeon).", "a film's single points in VASP, in r²SCAN+rVV10, r²SCAN, PBEsol and the LDA, with Bader's charges by critic2, 2 runs (48 to 51 atoms): 659 to 928 s each on 16 vCPUs (AMD EPYC, Intel Xeon).", "a film's one-shot HSE06 single point in VASP, after one in r²SCAN+rVV10, 2 runs (48 to 51 atoms): 488 to 687 s each on 16 vCPUs (AMD EPYC, Intel Xeon).", "a film's HSE06 single point in VASP, after one in r²SCAN+rVV10, 2 runs (48 to 51 atoms): 4,804 to 4,904 s each on 32 vCPUs (AMD EPYC, Intel Xeon).", "a crystal's single points in VASP, in r²SCAN+rVV10, r²SCAN, PBEsol and the LDA, with Bader's charges by critic2, 2 runs (12 atoms): 178 to 180 s each on 8 vCPUs (AMD EPYC).", "a crystal's one-shot HSE06 single point in VASP, after one in r²SCAN+rVV10, 4 runs (12 atoms): 143 to 197 s each on 8 vCPUs (AMD EPYC, Intel Xeon).", "a crystal's HSE06 single point in VASP, after one in r²SCAN+rVV10, 4 runs (12 atoms): 1,148 to 1,435 s each on 32 vCPUs (AMD EPYC).", "a crystal's single points in VASP, in r²SCAN+rVV10, r²SCAN, PBEsol and the LDA, with Bader's charges by critic2, 2 runs (12 atoms): 179 to 240 s each on 16 vCPUs (AMD EPYC).", "a molecule's r²SCAN+rVV10 relaxation in VASP, and its single points in the other functionals (3 atoms): 457 s on 16 vCPUs (AMD EPYC)."]}